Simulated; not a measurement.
{"formula": "Cs5TaO4F2", "space_group": "Amm2", "property": "relaxed structure and formation energy", "method": {"name": "r²SCAN+rVV10", "program": "dft"}, "notes": ["A learned potential took the relaxation's first steps, and DFT finished it. No distortion of lower symmetry was looked for, except any that an order of spins or orbitals brings, so the crystal may be unstable against one.", "The values with spin–orbit coupling rest on a further run, with no atom moved. All the others leave it out.", "The hull is built from a list of measured and predicted phases of these elements, in the same method. Most of those were relaxed by a learned potential and then loosely by DFT, which in a few left the potential's cell as it was.", "In our tests the cohesive energies of 22 transition metals missed by 0.4 eV per atom on average, and a compound carries its elements' errors in proportion.", "A label such as Cs1 counts that element's sites, in the structure's order.", "The formation energy is relative to bcc Cs, bcc Ta, O₂ molecules and F₂ molecules.", "Our list of phases has no other structure of this formula, so none was compared.", "In a wide-gap oxide of Ti, V, Nb, Ta, Mo or W, the gap in r²SCAN+rVV10 is typically 0 to 15% below the measured edge of absorption, by our tests."], "structure": {"cell": {"a": 8.411, "b": 10.628, "c": 6.888}, "sites": [["Cs", "2a", 0, 0, 0], ["Cs", "8f", 0.2632, 0.1795, 0.4918], ["Ta", "2b", 0.5, 0, -0.0045], ["O", "4c", 0.3202, 0, 0.152], ["O", "4e", 0.5, 0.142, 0.8376], ["F", "4d", 0, 0.2266, 0.7513]], "relaxed_in": "r²SCAN+rVV10", "before_relaxation": {"source": "a calculated one from the Alexandria database", "space_group": "Amm2", "cell": {"a": 8.466, "b": 11.151, "c": 7.066}, "sites": [["Cs", "2a", 0, 0, 0], ["Cs", "8f", 0.2638, 0.1814, 0.4891], ["Ta", "2b", 0.5, 0, 0.0035], ["O", "4c", 0.3201, 0, 0.1598], ["O", "4e", 0.5, 0.1376, 0.8495], ["F", "4d", 0, 0.2143, 0.7554]]}}, "values": {"formation_energy_eV_per_atom": -2.598, "energy_above_hull_meV_per_atom": 27, "cohesive_energy_eV_per_atom": 4.71, "band_gap_eV": 4.1, "gap_is_direct": true, "least_direct_gap_eV": 4.1, "density_g_per_cm3": 5.11, "volume_Å3_per_atom": 25.65, "magnetic_order": "none", "formation_energy_with_spin_orbit_eV_per_atom": -2.598, "band_gap_with_spin_orbit_eV": 4.1, "least_direct_gap_with_spin_orbit_eV": 4.1, "dimensions_of_bonding": 3, "is_polar": true, "nearest_neighbours_Å": {"Ta–O": 1.86, "Cs–F": 2.89, "Cs–O": 2.89}, "neighbours": {"Cs1": "2 O at 2.89 Å and 4 F (2 at 2.96 and 2 at 3.38 Å)", "Cs2": "2 F at 2.89 and 2.94 Å and 4 O (3 at 2.95 to 3.13 and 1 at 3.61 Å)", "Ta": "4 O at 1.86 Å [TaO₄ tetrahedron]", "O1": "1 Ta at 1.86 Å and 5 Cs (1 at 2.89, 2 at 3.06 and 2 at 3.61 Å)", "O2": "1 Ta at 1.86 Å and 4 Cs (2 at 2.95 and 2 at 3.13 Å)", "F": "6 Cs (5 at 2.89 to 2.96 and 1 at 3.38 Å)"}, "shortest_distances_of_other_pairs_Å": {"Cs–Cs": 3.76, "Cs–Ta": 3.95}, "lowest_mixture_of_other_formulas": [{"formula": "Cs3TaO4", "space_group": "Pnma", "share_of_atoms": 0.667, "formation_energy_eV_per_atom": -2.478, "structure_is_from": "Alexandria"}, {"formula": "CsF", "space_group": "Fm-3m", "share_of_atoms": 0.333, "formation_energy_eV_per_atom": -2.919, "structure_is_from": "the Materials Project"}], "energy_above_that_mixture_meV_per_atom": 27}, "notes_on_the_results": {"notes": ["No moments survive from a start with parallel spins.", "The band gap is direct, at Γ."], "on_the_method": {"known_error": "On compounds with a large volume per atom in our tests, it missed measured formation enthalpies by 0.06 eV per atom and volumes by 1.7% on average. Its competing phases and elements may have used any of our builds. Put on one zero, their energies agreed within 0.13 meV per atom in nine of ten, but about one magnetic run in fifty ended in another state."}}, "run_times": {"relaxation_and_ground_state": ["The learned potential PET-MAD, first guess at the structure, which DFT may not use (12 atoms): 11 s on 4 vCPUs (AMD EPYC).", "r²SCAN+rVV10 single point, 3 runs (12 atoms): from 19 s (24 k-points) to 43 s (144 k-points) on 4 vCPUs (Intel Xeon), summing to 82 s.", "r²SCAN+rVV10 relaxation (12 atoms, 45 k-points, 5 steps): 11 s on 16 vCPUs (Intel Xeon).", "r²SCAN+rVV10 single point with band energies (12 atoms, 45 k-points, bands at 56 k-points): 15 s on 16 vCPUs (Intel Xeon).", "r²SCAN+rVV10 single point with band energies (12 atoms, 45 k-points, bands at 9 k-points): 8 s on 4 vCPUs (AMD EPYC).", "r²SCAN+rVV10+SOC single point with band energies (12 atoms, 24 k-points, bands at 9 k-points): 10 s on 16 vCPUs (Intel Xeon).", "Together these used 16 vCPU-minutes."]}}